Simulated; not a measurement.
{"what": "Modifying a surface, as before an etch: added F, on bare diamond(100), with symmetric dimers (2×1)", "coverage": "24 F atoms in the cell, which is 23.7 per nm², or 3/2 for each (1×1) cell of the unreconstructed face", "series": "The coverage changes, through 2, 4, 8, 12, 16, 20 and 24 in the cell.", "method": "Plane-wave PAW DFT in our DFT code, with a smooth cutoff centred on 570 eV, a Γ-centred 3×3 mesh, a dipole correction, and Gaussian smearing of 0.02 eV, extrapolated to zero. Slabs and gases were relaxed in r²SCAN+rVV10. RPBE, rev-vdW-DF2 and HSE06 are single points on the r²SCAN+rVV10 structures and lattice, and of those only rev-vdW-DF2 has dispersion. The cell keeps the untreated lattice, so a modified layer can be strained. Energies have no zero-point, thermal or spin–orbit terms, and none is a barrier. Each slab's energy had a search for lower electronic states, spin-polarised ones included (a lighter one in HSE06). Each gas is the lowest of a few shapes, in each functional's own lowest spin, which needn't be the measured ground state.", "starting_surface": "C₁₂₈H₁₆, over 101.2 Å². The slab was cut from the bulk crystal, with 8 atomic layers and a back of H-ended dimers. The lowest 3 layers and their H are held. In r²SCAN+rVV10 this slab is slightly lower with weak magnetic moments, which may be an artefact of the functional.", "search": "Basin hopping with short anneals, on the learned potentials PET-MAD-XS and PET-MAD-S (1.6), which have no spin, tried 20,893 structures, with the added atoms on the surface, in its bonds and beneath it. From the lowest, 400 more were tried on another learned potential. The lowest structures with other added elements were also tried here, first on a learned potential. The surface's own atoms could move, but none was added or lost. A structure didn't count if a molecule had come off, if two like added atoms had bonded, if one lay among the held atoms, or if it stood over 6 Å above the starting top. DFT calculated 12 of them and relaxed 11, with PET-MAD-S choosing the optimiser's steps. The lowest in this cell needn't be the real surface's form, nor one that it can reach.", "known_errors": "This kind's check against measurements passed for structures, and missed for energies and levels. In r²SCAN+rVV10, 25 bond lengths of adatoms on metals, Si and Ge were off by a mean 1.3% (0.03 Å), and the commonest site was right in all 30 layers, though for I on Ni(100) the lowest structure was a rebuilt one, and not the measured overlayer. It overbound H, O, Cl and I on metals by a mean 12% of the bond to the free atom (0.41 eV in 14 cases, against a mark of 8%), and by 28% in the four with a halogen. On those 14, rev-vdW-DF2 erred by 12% and RPBE by 5%. They take the lowest calculated coverage, which can be below the measured one. In r²SCAN+rVV10, eight changes of a work function, ionisation energy or electron affinity were off by a mean 38% (0.51 eV, against a mark of 25%), and 11 of 12 measured signs were right. The largest error was 87% (2.6 eV), for O on diamond, where the search found a rebuilt layer that the real surface needn't have. No binding energy was checked on a semiconductor. Against nine measured enthalpies of reactions among main-group gases, the bare electronic energies were off by a mean 2% (0.16 eV) in r²SCAN+rVV10, 8% in RPBE, 5% in rev-vdW-DF2 and 2% in HSE06. Against four of tungsten's fluorides, which also lack spin–orbit coupling, r²SCAN+rVV10 overbound by a mean 7% (0.9 eV). Removal energies haven't been checked against measurements, and aren't etch rates. They can jump by several eV between coverages, with how well the hole heals. Of about 1,600 whose remaining atoms another calculation also reached, a fifth were over 10% lower with the rest in its lowest known form. RPBE's removal energies can be far below the others'. In one test each on Si, TiN and HfO₂, relaxing the slabs in RPBE at its own volume raised them by 1, 5 and 19% (up to 0.65 eV), which closed under a fifth of that difference. A second search, twice as hard and from another seed, ended over 0.05 eV a cell above or below the first in 3 of 78 plain overlayers, and in 33 of 76 rebuilt layers. Those 33 differed by a median 3% of the mean reaction energy (0.04 eV), and four by over 10%. On the same structures and one k-point, VASP differed from our DFT code by a mean 0.7% in both 173 reaction energies (0.01 eV) and 100 removal energies (0.03 eV). Lower structures can still have been missed. A rebuilt layer's shift of levels depends on the structure that its search ended in, which all the methods share. In 76 such layers a second search moved it by a mean 22% (0.24 eV) in r²SCAN+rVV10, and by up to 2 eV, with a change of sign. It moved 78 plain overlayers' shifts by a mean 4%, and seven of those by 0.05 to 0.5 eV.", "lowest_structure_in_r²SCAN+rVV10": "Back bonds broken in the cell: 18. Added atoms that lie beneath a neighbour: 2. Atoms other than H, N, O, S and halogens that lie over 1.2 Å from the starting places that they best match: 8 C (up to 4.0 Å; 6 lifted by over 1.5 Å, and at most 3.7). With so many moved, another matching of the atoms could give far fewer broken and new bonds. New bonds among the surface's own atoms: 10 C–C.", "reaction_energies_eV (negative is downhill)": [{"reaction": "1/2 F₂(g) → F(surface)", "mean_from_the_starting_surface": {"r²SCAN+rVV10": -3.12, "RPBE": -2.69, "rev-vdW-DF2": -2.92, "HSE06": -3.03}, "methods_on_its_sign": "they agree", "mean_from_20_to_24_in_the_cell": {"r²SCAN+rVV10": -2.84, "RPBE": -3.15, "rev-vdW-DF2": -2.79, "HSE06": -3.06}}, {"reaction": "F(g) → F(surface)", "mean_from_the_starting_surface": {"r²SCAN+rVV10": -3.98, "RPBE": -3.67, "rev-vdW-DF2": -4.1, "HSE06": -3.8}, "methods_on_its_sign": "they agree"}, {"reaction": "HF(g) → F(surface) + 1/2 H₂(g)", "mean_from_the_starting_surface": {"r²SCAN+rVV10": -0.31, "RPBE": 0.01, "rev-vdW-DF2": -0.21, "HSE06": -0.12}, "methods_on_its_sign": "too near zero to tell"}], "taking_off_an_atom": {"about": "The energy to take one atom of the surface into the gas, alone or with ligands from within 5 Å. PET-MAD-S ranked up to 12 unlike atoms that have enough within that reach, mostly with only their own and the nearest others, and DFT relaxed what the easiest of those left behind. That had no further search, so each value is an upper bound on its reaction's energy in this cell. A lone atom was taken from a modified site. Bonds and moves are net changes, since a like atom can drop into the hole. Only these products were tried.", "from_this_surface": [{"leaves_as": "CF₃(g)", "its_unpaired_electrons_in_r²SCAN+rVV10": 1, "energy_eV": {"r²SCAN+rVV10": 3.47, "RPBE": 2.76, "rev-vdW-DF2": 3.45, "HSE06": 3.26}, "methods_on_the_sign": "they agree", "bonds_cut": {"C–C": 1}, "its_ligands": "It had 3 of its 3 ligands already.", "atoms_tried": 8, "largest_move_of_the_rest_Å": 0.58}, {"leaves_as": "CF₂(g)", "its_unpaired_electrons_in_r²SCAN+rVV10": 0, "energy_eV": {"r²SCAN+rVV10": 2.8, "RPBE": 2.0, "rev-vdW-DF2": 2.57, "HSE06": 2.51}, "methods_on_the_sign": "they agree", "bonds_cut": {"C–C": 1, "C–F": 1}, "net_bonds_gained_by_the_rest": {"C–F": 1}, "its_ligands": "It had 2 of its 2 ligands already.", "atoms_tried": 7, "largest_move_of_the_rest_Å": 1.66}, {"leaves_as": "CF₄(g)", "its_unpaired_electrons_in_r²SCAN+rVV10": 0, "energy_eV": {"r²SCAN+rVV10": 2.15, "RPBE": 1.04, "rev-vdW-DF2": 1.81, "HSE06": 1.86}, "methods_on_the_sign": "they agree", "bonds_cut": {"C–C": 1, "C–F": 1}, "its_ligands": "It had 3 of its 4 ligands, and took 1 from other atoms.", "atoms_tried": 7, "largest_move_of_the_rest_Å": 2.76}], "from_the_starting_surface": [{"leaves_as": "C(g)", "its_unpaired_electrons_in_r²SCAN+rVV10": 2, "energy_eV": {"r²SCAN+rVV10": 9.87, "RPBE": 9.75, "rev-vdW-DF2": 10.45, "HSE06": 10.34}, "methods_on_the_sign": "they agree", "bonds_cut": {"C–C": 3}, "atoms_tried": 3, "largest_move_of_the_rest_Å": 0.55, "doubts": ["Some of these results are doubtful; see the notes after them."], "notes_on_the_results": {"doubts": ["In r²SCAN+rVV10 the program warned of: unconfirmed state.", "In RPBE the program warned of: unconfirmed state.", "In rev-vdW-DF2 the program warned of: unconfirmed state."]}}]}, "the_modified_layer": {"about": "All in r²SCAN+rVV10, as means over each group. For the surface's own atoms, two numbers are the values before and after the modification. Bonds are judged by distance. A back bond joins two of the starting surface's atoms, other than H and terminal groups, and counts as broken once it's 25% longer or another atom has gone into it. ICOHP (more negative for a stronger covalent bond, and not a bond energy) and the bond order ICOBI come from our DFT code's own, still provisional projection, and compare only between bonds of the same elements. Bader's charges are left out where their basins are in doubt. Löwdin's depend on the projection, and show only trends.", "added_atoms": [{"atoms": "22 F, bonded to 1 C", "height_over_those_Å": 0.99, "Bader_charge_e": -0.65, "Löwdin_charge_e": -0.22, "F–C": {"length_Å": 1.346, "ICOHP_eV": -13.04, "ICOBI": 0.92}}, {"atoms": "2 F, bonded to 1 C, with at least one of those over 0.6 Å above it", "height_over_those_Å": -0.64, "Bader_charge_e": -0.66, "Löwdin_charge_e": -0.23, "F–C": {"length_Å": 1.336, "ICOHP_eV": -13.36, "ICOBI": 0.91}}], "lowest_and_highest_added_atom_over_the_starting_top_Å": [0.43, 5.01], "mean_distance_to_the_nearest_like_added_atom_Å": {"F": 2.37}, "the_surface's_atoms": [{"atoms": "14 C, bonded to 1 F of the added atoms", "rise_Å": 0.0, "Bader_charge_e": [-0.01, 0.65], "change_of_Löwdin_charge_e": 0.3, "size_of_the_Hirshfeld_moment_μB": [0.15, 0], "back_bonds_an_atom": {"before": 3.4, "kept": 2.6, "broken": 0.9, "new": {"C": 0.4}}, "kept_back_bonds": {"to": "C", "length_Å": [1.503, 1.561], "ICOHP_eV": [-11.85, -10.33], "ICOBI": [1.096, 0.926]}}, {"atoms": "2 lifted C, bonded to 2 F of the added atoms", "rise_Å": 3.28, "Bader_charge_e": [-0.04, 1.36], "change_of_Löwdin_charge_e": 0.61, "size_of_the_Hirshfeld_moment_μB": [0.26, 0], "back_bonds_an_atom": {"before": 3.0, "kept": 0.0, "broken": 3.0, "new": {"C": 2.0}}}, {"atoms": "2 lifted C, bonded to 3 F of the added atoms", "rise_Å": 3.7, "Bader_charge_e": [-0.04, 1.97], "change_of_Löwdin_charge_e": 0.9, "size_of_the_Hirshfeld_moment_μB": [0.26, 0], "back_bonds_an_atom": {"before": 3.0, "kept": 0.0, "broken": 3.0, "new": {"C": 1.0}}}], "broken_back_bonds_in_the_cell": 18, "the_cell's_net_and_summed_absolute_moments_μB": {"before": [0.0, 4.2]}}, "levels_eV": {"about": "The edges are the highest filled and lowest empty levels on the mesh, from the vacuum over the top face. The whole slab's are often states of its untreated back. They are a thin slab's, which may be surface states, and aren't the bulk's ionisation energy or electron affinity.", "edges": {"r²SCAN+rVV10": {"before": {"whole_slab": [-5.97, -4.09]}, "after": {"whole_slab": [-8.62, -4.81]}}, "HSE06": {"before": {"whole_slab": [-6.35, -3.8]}, "after": {"whole_slab": [-9.34, -5.17]}}}, "rise_of_the_vacuum_level_over_the_held_atoms'_potential": {"r²SCAN+rVV10": 1.75, "RPBE": 1.6, "rev-vdW-DF2": 1.59, "HSE06": 1.93}}, "other_structures": {"others_that_r²SCAN+rVV10_relaxed_to_within_0.01_to_0.2_eV_a_cell": 4}, "structure": {"about": "Relaxed in r²SCAN+rVV10, in Cartesian Å, and without its 64 deepest atoms.", "cell": [[10.062, 0.0, 0.0], [0.0, 10.062, 0.0], [0.0, 0.0, 27.0]], "added": ["F 7.22 7.86 14.04", "F 2.19 7.86 14.04", "F 0.35 6.15 13.01", "F 5.38 6.15 13.01", "F 7.46 5.53 12.69", "F 2.43 5.53 12.68", "F 1.06 8.75 12.41", "F 6.09 8.75 12.41", "F 8.14 8.12 12.09", "F 3.12 8.12 12.09", "F 10.05 3.77 10.39", "F 5.02 3.77 10.39", "F 7.56 3.78 10.38", "F 2.52 3.78 10.38", "F 5.03 1.19 10.34", "F 0.00 1.19 10.34", "F 7.55 1.20 10.33", "F 2.52 1.20 10.33", "F 3.78 8.85 9.53", "F 8.81 8.85 9.53", "F 6.32 8.92 9.51", "F 1.29 8.92 9.51", "F 3.67 6.27 9.46", "F 8.70 6.27 9.46"], "others": ["C 7.01 7.83 12.73", "C 1.98 7.83 12.73", "C 6.51 6.42 12.31", "C 1.48 6.42 12.31", "C 6.27 6.34 10.88", "C 1.24 6.34 10.88", "C 6.18 6.33 9.69", "C 1.15 6.33 9.68", "C 10.06 3.33 9.12", "C 5.03 3.33 9.12", "C 7.55 3.34 9.11", "C 2.52 3.34 9.11", "C 10.06 1.71 9.09", "C 5.03 1.71 9.09", "C 7.55 1.70 9.08", "C 2.52 1.70 9.08", "C 6.28 3.71 8.31", "C 1.25 3.71 8.31", "C 8.81 3.71 8.31", "C 3.78 3.71 8.31", "C 5.85 6.31 8.29", "C 0.82 6.31 8.29", "C 8.81 1.35 8.27", "C 3.78 1.35 8.27", "C 6.28 1.36 8.27", "C 1.25 1.36 8.27", "C 9.25 8.84 8.26", "C 4.22 8.84 8.26", "C 5.85 8.86 8.25", "C 0.82 8.86 8.25", "C 9.22 6.29 8.22", "C 4.19 6.29 8.22", "C 6.25 5.01 7.47", "C 1.22 5.01 7.47", "C 8.84 0.03 7.45", "C 3.81 0.03 7.45", "C 8.85 5.01 7.45", "C 3.82 5.01 7.45", "C 6.21 7.59 7.44", "C 1.18 7.59 7.44", "C 6.25 0.04 7.44", "C 1.21 0.04 7.44", "C 3.85 7.59 7.43", "C 8.88 7.59 7.43", "C 6.29 2.56 7.31", "C 1.25 2.56 7.31", "C 3.78 2.56 7.31", "C 8.81 2.56 7.31", "C 7.55 7.58 6.60", "C 2.51 7.58 6.60", "C 7.55 5.05 6.59", "C 2.51 5.05 6.59", "C 7.55 10.05 6.58", "C 2.51 10.05 6.58", "C 5.04 4.99 6.51", "C 0.01 4.99 6.51", "C 5.03 0.06 6.50", "C 10.06 0.06 6.50", "C 7.55 2.56 6.46", "C 2.52 2.56 6.46", "C 5.03 7.59 6.45", "C 0.00 7.59 6.45", "C 5.03 2.56 6.45", "C 0.00 2.56 6.45", "C 7.55 6.30 5.73", "C 2.51 6.30 5.73", "C 7.55 1.26 5.68", "C 2.52 1.26 5.68", "C 5.03 6.29 5.67", "C 0.00 6.29 5.67", "C 5.03 1.28 5.65", "C 10.06 1.28 5.65", "C 7.55 8.83 5.61", "C 2.51 8.83 5.61", "C 7.55 3.82 5.57", "C 2.51 3.82 5.57", "C 5.03 8.85 5.55", "C 0.00 8.85 5.55", "C 5.03 3.80 5.54", "C 0.00 3.80 5.54"]}, "run_times": ["r²SCAN+rVV10 relaxation of the starting surface in our DFT code, with other functionals' single points (144 atoms): 2,129 s on 16 vCPUs (AMD EPYC).", "r²SCAN+rVV10 relaxations of a gas in our DFT code, with other functionals' single points, 8 runs (1 to 5 atoms): 29 to 1,851 s each on 8 vCPUs (AMD EPYC).", "relaxations with the treatment undone, on the learned potential PET-MAD-S (1.6): 55 s on 16 vCPUs (AMD EPYC).", "r²SCAN+rVV10 relaxations of the surfaces that products leave behind, in our DFT code, with other functionals' single points, 2 runs (143 to 163 atoms): 2,890 to 4,533 s each on 16 vCPUs (AMD EPYC).", "HSE06 single points in our DFT code, from r²SCAN+rVV10's states (143 atoms): 88 s on one H200.", "basin hopping on the learned potentials PET-MAD-XS and PET-MAD-S (1.6), 2 runs (168 atoms): 6,670 to 8,484 s each on 16 vCPUs (AMD EPYC).", "random changes to structures, with no calculation, 2 runs: 16 to 22 s each on 4 vCPUs (AMD EPYC, Intel Xeon).", "relaxations with a learned potential, and not DFT, 3 runs (168 atoms): 3 to 57 s each on one shared H100.", "r²SCAN+rVV10 relaxations of a coverage's candidates in our DFT code, with other functionals' single points (168 atoms): 4,638 s on 16 vCPUs (AMD EPYC).", "HSE06 single points in our DFT code, from r²SCAN+rVV10's states (168 atoms): 160 s on one H100.", "a look for atoms to remove, on the learned potential PET-MAD-S (1.6): 126 s on 16 vCPUs (Intel Xeon)."]}